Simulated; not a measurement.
{"formula": "GdCo3B2", "space_group": "P6/mmm", "property": "electric field gradients and quadrupole couplings", "method": {"name": "r²SCAN", "program": "dft", "known_error": "In our tests on 74 crystals, none a known magnet or with a U, 83 quadrupole couplings lay typically 10% from the measured ones, but small ones can be far off, and in four salts with nearly degenerate d orbitals Fe's Mössbauer splittings were mostly 1.6 to 3 times too large."}, "notes": ["The gradients are for atoms at rest. Vzz is the tensor's principal value of largest size. A coupling is the size of eQVzz/h, for the isotope's tabulated quadrupole moment Q (Stone, IAEA, INDC(NDS)-0833, 2021).", "Spin–orbit coupling is left out, which can move the gradients at and beside Gd. In our tests it moved some heavy elements' by next to nothing, and Bi's in Bi₂Se₃ by over half.", "The gradient at Gd is less sure than the known error says: in our tests on three metals, Gd's was 0.4 to 1.6 times the measured one.", "The remaining notes are on the crystal's structure and ground state.", "r²SCAN puts the magnetic metals Cr, Fe and Co too low in energy beside many of their compounds, so one that has been made can seem unstable, most of all where that element is among its competing phases.", "A non-collinear magnetic order, of which none was calculated, may be lower.", "r²SCAN can give a metal moments that are too large, or that the real one lacks, and can choose the wrong order."], "caution": "Some of these results are doubtful; see the notes after them.", "structure": {"cell": {"a": 5.062, "c": 2.936}, "sites": [["Gd", "1a", 0, 0, 0], ["Co", "3g", 0.5, 0, 0.5], ["B", "2c", "1/3", "2/3", 0]], "relaxed_in": "r²SCAN", "starting_structure": "a measured one from the Crystallography Open Database"}, "values": {"sites": {"Gd": {"Vzz_1e21_V_per_m2": 38.9, "asymmetry": 0.0, "isotope": "155Gd", "quadrupole_coupling_size_MHz": 1194, "highest_NQR_line_MHz": 597}, "Co": {"Vzz_1e21_V_per_m2": 3.56, "asymmetry": 0.91, "isotope": "59Co", "quadrupole_coupling_size_MHz": 36.2, "highest_NQR_line_MHz": 7.06}, "B": {"Vzz_1e21_V_per_m2": -0.17, "asymmetry": 0.19, "Vzz_axis": "along c", "isotope": "11B", "quadrupole_coupling_size_MHz": 0.168, "highest_NQR_line_MHz": 0.084}}}, "ground_state": {"method": "r²SCAN", "program": "dft", "energy_above_hull_meV_per_atom": 36, "magnetic_order": "antiferromagnetic", "kind_of_order_is_decided_in_this_method": false}, "notes_on_the_results": {"notes": ["By Löwdin's projections, B's p orbital along the axis of Vzz holds 0.92 electrons, and the two across it 0.92 each on average. These counts move charge from anions to cations, so they compare only between sites with like neighbours, and to about 0.03 electron. In our tests an imbalance of under 0.2 electron followed the gradient poorly.", "At Gd and Co, a coarser mesh of k-points may change the gradient by up to a quarter, or by 0.04 × 10²¹ V/m² where it is small.", "The gradients are those of the magnetic state, whose order, uneven filling of the orbitals or slight distortion can give a site a gradient or an asymmetry that the structure's symmetry forbids. Where it makes a site's atoms differ, the largest is given. Vzz runs from +3.17 to +3.56 at Co. An NQR line leaves out the hyperfine field of that order, which would split it.", "Where the asymmetry is near 1, Vzz's sign and axis say little.", "The remaining notes are on the crystal's structure and ground state.", "The magnetic order is undecided, since the lowest states are too close to rank with confidence."]}, "run_times": {"this_property": ["r²SCAN single point with electric field gradients, 2 runs (12 atoms, spin-polarised): 35 s (672 k-points) and 66 s (1,350 k-points) on 16 vCPUs (AMD EPYC).", "r²SCAN single point (12 atoms, 850 k-points, spin-polarised): 60 s on 16 vCPUs (AMD EPYC).", "Together these used 43 vCPU-minutes."]}}